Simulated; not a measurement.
{"reaction": "[Y(iBu)3]2 → 2 Y(iBu)3", "what": "Splitting the dimer of triisobutylyttrium, in the gas", "ligands": {"iBu": "isobutyl"}, "about": "Each species is calculated as one uncharged molecule in vacuum, in its lowest form found, whatever its form in a real solid, liquid or vapour. Molecules are chosen to fill series, and some have never been made.", "series": ["Splitting the dimer of M(iBu)3, in the gas", "Splitting the dimer of YZ3, in the gas"], "method": {"program": "The DFT code, in Gaussian basis sets, with all electrons and scalar relativity (X2C).", "structures": "Shapes, conformers and spins were searched with the learned potential OrbMol-v2. The lowest few of each spin were then relaxed in PBE0-D3(BJ), which also gave the harmonic vibrations. That used x2c-TZVPPall on C and H, and the energies' basis on other atoms.", "energies": "Single points on those structures, each with a search for lower electronic states, in x2c-TZVPPall (quadruple zeta from K on) with added diffuse functions, and with no counterpoise correction. Open shells are unrestricted, and so is a singlet where that lowers it. Each species has the spin that is lowest in ωB97M-V, which is the main method. ωB97M(2) is a double hybrid.", "thermal_terms": "An ideal gas at 1 bar, of rigid rotors with PBE0-D3(BJ)'s unscaled harmonic vibrations. The entropy of modes under about 100 cm⁻¹ is damped by Grimme's formula. Only one conformer counts, so entropies and free energies of floppy molecules are rough. All the methods share these terms, and the spin–orbit shift.", "charges_and_bond_orders": "Intrinsic charges and spin populations come from the DFT code's own form of intrinsic atomic orbitals, and bond orders are Wiberg–Mayer indices in similar orbitals.", "spin_orbit_coupling": "Its shift is that of self-consistent two-component PBE0, in a triple-zeta basis with spin–orbit core potentials on heavy atoms. A light degenerate radical has its first-order lowering instead, and a free F, Cl or Br atom has its hydride's shift plus that lowering (an atom's from the DFT code's built-in PBE atom)."}, "check_against_measurements": "This reaction counts as unchecked, as the check had too few cases like it. On 20 measured enthalpies of splitting dimers (halides of Li, Na, K, Al, Ga, In, Sn and Fe, and Al2Me6), ωB97M-V is off by a mean of 5 kJ/mol (3.1%), and passes the marks that were set beforehand.", "check_of_the_search": "Of 139 random reactions that were searched again, with 2.5 times the effort and other random starts, 0 of 263 species and 2 of 32 saddles came out over 4 kJ/mol lower. The largest fall in a barrier was 41 kJ/mol (13%). The reaction enthalpies moved by a mean of 0.1 kJ/mol (0.04%). That leaves out 1 whose repeat hadn't ended.", "products_less_reactants": {"enthalpy_at_298_K_kJ_per_mol": {"ωB97M-V": 198.8, "PBE0-D3(BJ)": 196.7, "r²SCAN-D4": 189.5, "ωB97M(2)": 197.0}, "agreement": "The 4 values agree on its sign. They span 9 kJ/mol, or 5% of ωB97M-V's.", "its_parts_kJ_per_mol": {"ωB97M-V electronic energy": 205.8, "spin–orbit shift": 0.0, "PBE0-D3(BJ) zero-point energy": -3.9, "heating to 298 K": -3.2}, "PBE0-D3(BJ)_entropy_at_298_K_J_per_mol_K": 210, "ωB97M-V_Gibbs_energy_at_1_bar_kJ_per_mol": {"298 K": 136, "500 K": 90, "700 K": 44}, "D3(BJ)_dispersion's_part_of_PBE0's_value_kJ_per_mol": 52.3}, "ceilings_on_the_rate": {"method": "A rough ceiling, as no path was searched: the equilibrium constant, times the rate at which the two products would rejoin if every collision of hard spheres 5 Å across did so, and at most kT/h. A barrier to rejoining, a change of spin or the need to line up makes the real rate lower, perhaps by powers of ten. It's the forward rate alone, in the high-pressure limit, so a small molecule at a reactor's pressure can be far slower, and a surface far faster. The rates aren't checked against measurements, and an error of 10 kJ/mol changes one 8-fold at 300 °C. The methods share their entropies, whose error can be tenfold too, and isn't in the spread.", "200 °C": {"log10_of_the_rate_per_s": {"ωB97M-V": -1.4, "PBE0-D3(BJ)": -1.2, "r²SCAN-D4": -0.4, "ωB97M(2)": -1.2}, "spread_across_methods_in_powers_of_ten": 1.0, "in_ωB97M-V": {"set_by": "the products' parting", "ΔH_kJ_per_mol": 196, "log10_of_the_prefactor_of_exp(−ΔH/RT)_per_s": 20.2}}, "300 °C": {"log10_of_the_rate_per_s": {"ωB97M-V": 2.5, "PBE0-D3(BJ)": 2.7, "r²SCAN-D4": 3.3, "ωB97M(2)": 2.7}, "spread_across_methods_in_powers_of_ten": 0.8, "in_ωB97M-V": {"set_by": "the products' parting", "ΔH_kJ_per_mol": 194, "log10_of_the_prefactor_of_exp(−ΔH/RT)_per_s": 20.2}}, "400 °C": {"log10_of_the_rate_per_s": {"ωB97M-V": 5.2, "PBE0-D3(BJ)": 5.4, "r²SCAN-D4": 6.0, "ωB97M(2)": 5.4}, "spread_across_methods_in_powers_of_ten": 0.7, "in_ωB97M-V": {"set_by": "the products' parting", "ΔH_kJ_per_mol": 193, "log10_of_the_prefactor_of_exp(−ΔH/RT)_per_s": 20.2}}}, "species": [{"species": "[Y(iBu)3]2", "name": "triisobutylyttrium dimer", "formula": "C24H54Y2", "spin": "singlet", "starts_relaxed": {"by the learned potential": 96, "by DFT, until clearly higher": 4}, "in_PBE0-D3(BJ)": {"bonds_to_the_centre": [{"ligand": "iBu", "count": 4, "distances_Å": {"Y–C": 2.335}, "bond_order": 0.74, "relaxed_force_constant_N_per_m": 144, "ligand's_intrinsic_charge_e": -0.38}, {"ligand": "iBu", "count": 2, "binds": "bridging", "distances_Å": {"Y–C": [2.439, 2.581]}, "sum_of_those_bonds'_orders": 0.84, "ligand's_intrinsic_charge_e": -0.32}], "angles_degrees": {"C–Y–C": [87, 105, 110, 115, 120]}, "distance_between_the_centres_Å": 3.351, "bond_order_between_the_centres": 0.11, "centre's_charge_e": {"intrinsic": 1.1, "Bader": 1.94}, "dipole_moment_D": 0.41, "highest_filled_level_eV": -5.6, "orbital_gap_eV": 5.22, "zero_point_energy_kJ_per_mol": 1883.2, "entropy_at_298_K_J_per_mol_K": 983, "strongest_harmonic_infrared_bands_[cm⁻¹,km/mol]": [[2630, 308], [2674, 364], [3033, 360], [3106, 206], [3116, 179]], "atoms_Å": "Y 0.000 0.000 0.000; C 3.267 -0.884 -0.833; C 2.242 -0.071 -1.611; C 2.707 0.178 -3.041; C 1.831 1.176 -0.848; H 3.464 -1.852 -1.300; H 2.947 -1.064 0.198; H 4.207 -0.330 -0.780; H 1.354 -0.762 -1.750; H 3.629 0.763 -3.024; H 2.900 -0.755 -3.580; H 1.964 0.749 -3.600; H 2.645 1.556 -0.228; H 1.516 1.972 -1.533; C -0.543 -1.629 -3.870; C -1.848 -1.530 -3.097; C -2.708 -2.771 -3.302; C -1.590 -1.236 -1.613; H 0.069 -2.444 -3.474; H 0.032 -0.706 -3.800; H -0.725 -1.831 -4.928; H -2.420 -0.708 -3.585; H -3.666 -2.669 -2.789; H -2.200 -3.650 -2.898; H -2.907 -2.951 -4.361; H -2.524 -1.446 -1.054; H -0.913 -2.032 -1.265; C 1.618 -3.351 1.852; C 0.473 -2.472 1.360; C -0.853 -3.214 1.455; C 0.392 -1.106 2.028; H 2.576 -2.838 1.757; H 1.469 -3.582 2.909; H 1.679 -4.293 1.298; H 0.677 -2.360 0.256; H -1.048 -3.477 2.497; H -0.851 -4.134 0.865; H -1.690 -2.599 1.114; H -0.310 -1.117 2.865; H 1.371 -0.798 2.420; Y -2.508 0.993 -1.988; C -2.938 4.015 -3.663; C -1.677 3.383 -3.091; C -0.514 4.368 -3.101; C -1.385 2.043 -3.744; H -3.240 4.905 -3.107; H -3.779 3.316 -3.667; H -2.761 4.302 -4.703; H -1.885 3.248 -1.985; H -0.288 4.648 -4.132; H -0.739 5.278 -2.537; H 0.384 3.916 -2.677; H -1.726 2.017 -4.781; H -0.311 1.822 -3.728; C -0.566 3.677 0.646; C -0.889 2.350 1.312; C -1.405 2.553 2.732; C -1.854 1.521 0.453; H -1.479 4.265 0.514; H -0.112 3.530 -0.334; H 0.125 4.265 1.252; H 0.091 1.837 1.439; H -1.582 1.595 3.222; H -2.349 3.103 2.712; H -0.695 3.120 3.339; H -2.269 0.711 1.086; H -2.728 2.168 0.279; C -6.295 2.704 -1.922; C -5.189 1.793 -1.399; C -5.538 1.265 -0.014; C -4.801 0.662 -2.342; H -6.038 3.112 -2.901; H -7.216 2.128 -2.036; H -6.493 3.540 -1.245; H -4.318 2.493 -1.244; H -6.461 0.683 -0.070; H -5.686 2.072 0.707; H -4.761 0.603 0.377; H -5.333 -0.259 -2.092; H -5.044 0.913 -3.383"}}, {"species": "Y(iBu)3", "name": "triisobutylyttrium", "formula": "C12H27Y", "spin": "singlet", "starts_relaxed": {"by the learned potential": 64, "by DFT, until clearly higher": 2}, "in_PBE0-D3(BJ)": {"bonds_to_the_centre": [{"ligand": "iBu", "count": 2, "distances_Å": {"Y–C": 2.353}, "bond_order": 0.71, "relaxed_force_constant_N_per_m": 143, "ligand's_intrinsic_charge_e": -0.41}, {"ligand": "iBu", "count": 1, "distances_Å": {"Y–C": 2.342}, "bond_order": 0.72, "relaxed_force_constant_N_per_m": 145, "ligand's_intrinsic_charge_e": -0.36}], "angles_degrees": {"C–Y–C": [117, 118, 125]}, "centre's_charge_e": {"intrinsic": 1.16, "Bader": 1.95}, "dipole_moment_D": 0.38, "highest_filled_level_eV": -5.56, "orbital_gap_eV": 4.96, "zero_point_energy_kJ_per_mol": 939.7, "entropy_at_298_K_J_per_mol_K": 596, "strongest_harmonic_infrared_bands_[cm⁻¹,km/mol]": [[2549, 243], [2745, 87], [3033, 186], [3107, 91], [3116, 82]], "atoms_Å": "Y 0.000 0.000 0.000; C 1.985 3.396 -0.327; C 1.594 2.191 0.518; C 2.522 2.025 1.714; C 0.127 2.162 0.919; H 1.329 3.495 -1.195; H 1.885 4.306 0.268; H 3.017 3.329 -0.684; H 1.867 1.309 -0.151; H 2.439 2.900 2.362; H 2.252 1.147 2.305; H 3.566 1.918 1.408; H 0.010 2.328 1.992; H -0.451 2.927 0.390; C 1.102 -0.338 -2.737; C -0.153 0.523 -2.587; C -0.497 1.203 -3.907; C -1.279 -0.279 -1.942; H 1.447 -0.833 -1.810; H 1.949 0.235 -3.118; H 0.894 -1.159 -3.427; H 0.122 1.382 -1.917; H 0.330 1.813 -4.284; H -1.372 1.843 -3.788; H -0.736 0.446 -4.657; H -2.230 0.259 -2.013; H -1.388 -1.247 -2.439; C 0.334 -2.179 3.469; C 0.038 -1.645 2.073; C -1.201 -2.325 1.488; C 1.197 -1.705 1.083; H -0.514 -2.051 4.150; H 0.572 -3.243 3.410; H 1.198 -1.668 3.897; H -0.241 -0.570 2.264; H -2.073 -2.222 2.137; H -1.501 -1.960 0.489; H -0.993 -3.388 1.346; H 1.293 -2.716 0.676; H 2.139 -1.436 1.571"}}], "notes_on_the_results": {"remarks": ["The dimer is bridged by 2 iBu."]}, "run_times": ["search over shapes, conformers and spins, with the learned potential OrbMol-v2, 2 runs (40 to 80 atoms): 667 to 3,328 s each on 4 vCPUs (AMD EPYC).", "PBE0-D3(BJ) relaxations and vibrations, in the DFT code (80 atoms): 175 s on one H200.", "single points in four functionals, with PBE0's charges and bond orders, in the DFT code (80 atoms): 73 s on one H200.", "PBE0-D3(BJ) relaxations and vibrations, in the DFT code (40 atoms): 678 s on 16 vCPUs (AMD EPYC).", "single points in four functionals, with PBE0's charges and bond orders, in the DFT code (40 atoms): 383 s on 16 vCPUs (AMD EPYC).", "PBE0 single points without and with spin–orbit coupling, in the DFT code (80 atoms): 87 s on 32 vCPUs (AMD EPYC).", "PBE0 single points without and with spin–orbit coupling, in the DFT code (40 atoms): 43 s on 16 vCPUs (AMD EPYC)."]}